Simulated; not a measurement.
{"formula": "Hf2Fe2CoRhAl2", "space_group": "P-4m2", "property": "orbital make-up of the electronic states", "method": {"name": "r²SCAN, with Löwdin's projections of the states", "program": "our DFT code", "known_error": "In our tests on 61 crystals, our DFT code and VASP agreed within 0.05 eV on a centre and 1 point on a share nine times in ten, but another choice of orbitals often changes a share by 10 to 60% of itself, and typically moves a centre by 0.1 eV, or by 0.3 for an early metal's d and 0.7 for a metal's p."}, "notes": ["Our DFT code projects the states on free atoms' orbitals, made orthogonal by Löwdin's method, and our own script averages over energy, so counts and shares are approximate.", "A shell's centre is the mean energy of the middle 80% of its filled states, over all its element's atoms, and its marks are the means around their 10% and 90% points. Its count includes its share of the bonds, so a formally empty shell has one too.", "Energies are from the valence-band top, and states are counted down to −12 eV, or −17 for Hf 5d and Al 3p. A shell may have gaps between its marks, so its centre is a mean and needn't be a level. Weight in a distant band can pull a mark far out, and the centre too.", "The shares of the highest filled and the lowest empty state are means over any states that are degenerate with them. Those within 0.3 eV can differ, since a flatter band nearby can outweigh that state.", "The rest of the states lies in shells that aren't named, such as most elements' outer s, or in no orbital, as between the atoms. Most metals' empty p shells aren't projected on, so their neighbours' counts and shares take in part of that weight.", "These states are calculated without spin–orbit coupling, which would split Hf 5d.", "The remaining notes are on the crystal's structure and ground state.", "r²SCAN puts the magnetic metals Cr, Fe and Co too low in energy beside many of their compounds, so one that has been made can seem unstable, most of all where that element is among its competing phases.", "In an intermetallic compound, boride, carbide or silicide of a transition metal, the gap in r²SCAN can be too wide as well as too narrow."], "values": {"filled_shells": {"Hf 5d": {"electrons_per_atom": 3.2, "centre_eV": -2.86, "lower_mark_eV": -5.7, "upper_mark_eV": -1.0}, "Fe 3d": {"electrons_per_atom": 7.0, "centre_eV": -1.4, "lower_mark_eV": -3.2, "upper_mark_eV": -0.7}, "Co 3d": {"electrons_per_atom": 7.9, "centre_eV": -2.03, "lower_mark_eV": -3.2, "upper_mark_eV": -1.0}, "Rh 4d": {"electrons_per_atom": 8.3, "centre_eV": -3.44, "lower_mark_eV": -5.0, "upper_mark_eV": -1.6}, "Al 3p": {"electrons_per_atom": 2.4, "centre_eV": -3.34, "lower_mark_eV": -5.8, "upper_mark_eV": -1.0}}, "shares_within_0.3_eV_of_the_valence_band_top_percent": {"Fe 3d": 31, "Hf 5d": 29, "Al 3p": 15, "Co 3d": 11, "Rh 4d": 5, "the rest": 9}, "shares_within_0.3_eV_of_the_conduction_band_bottom_percent": {"Fe 3d": 44, "Co 3d": 39, "Hf 5d": 7, "Al 3p": 5, "Rh 4d": 1, "the rest": 4}, "shares_of_the_highest_filled_state_percent": {"Hf 5d": 41, "Fe 3d": 21, "Co 3d": 14, "Al 3p": 12, "Rh 4d": 2, "the rest": 10}, "shares_of_the_lowest_empty_state_percent": {"Fe 3d": 55, "Co 3d": 43, "Hf 5d": 2}}, "structure": {"cell": {"a": 4.276, "c": 6.052}, "sites": [["Hf", "2g", 0, 0.5, 0.2427], ["Fe", "1a", 0, 0, 0], ["Fe", "1c", 0.5, 0.5, 0.5], ["Co", "1b", 0.5, 0.5, 0], ["Rh", "1d", 0, 0, 0.5], ["Al", "2g", 0, 0.5, 0.7515]], "relaxed_in": "r²SCAN", "starting_structure": "a calculated one from the Open Quantum Materials Database"}, "ground_state": {"method": "r²SCAN", "program": "our DFT code", "energy_above_hull_meV_per_atom": 81, "magnetic_order": "none"}, "run_times": {"this_property": ["Our DFT code, r²SCAN single point with density of states (8 atoms, 245 k-points, 1,521-point k-mesh for the density of states): 52 s on 4 vCPUs (AMD EPYC)."]}}